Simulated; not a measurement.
{"formula": "Cs3Na2PuCl9", "space_group": "P-3m1", "property": "magnetic ordering temperature, exchange couplings and magnons", "method": {"name": "r²SCAN+U (U = 1 eV on Pu) fit to collinear orders' energies, with a classical Monte Carlo", "program": "The DFT code and UppASD 6.0.2", "known_error": "Our tests had too few crystals with such spins to give its error."}, "notes": ["These values belong to the calculated collinear order, which may well not be the real one, and another order would have others.", "The couplings are from the energies of collinear orders, with the relaxed crystal held. 6 runs were made, in cells of up to 30 atoms. The k-meshes have 18 to 36 points.", "The Curie–Weiss temperature is much rougher than an ordering temperature, and can have the wrong sign where couplings compete.", "With the same couplings, quantum spins S would have mean-field and Curie–Weiss temperatures (S + 1)/S times as large as these classical ones.", "With a U the couplings and magnons may still be too strong. Classical spins order too low, which can hide that in the temperature.", "The remaining notes are on the crystal's structure and ground state.", "r²SCAN+U can choose the wrong magnetic order, or give one to a crystal that really has none."], "caution": "Some of these results are doubtful; see the notes after them.", "values": {"curie_temperature_K": null}, "structure": {"cell": {"a": 7.621, "c": 9.6}, "sites": [["Cs", "1a", 0, 0, 0], ["Cs", "2d", "1/3", "2/3", 0.2776], ["Na", "2d", "1/3", "2/3", 0.8507], ["Pu", "1b", 0, 0, 0.5], ["Cl", "3e", 0.5, 0, 0], ["Cl", "6i", 0.1596, 0.8404, 0.6597]], "relaxed_in": "r²SCAN+U (U = 1 eV on Pu)", "starting_structure": "a calculated one from the Alexandria database"}, "ground_state": {"method": "r²SCAN+U", "program": "dft", "energy_above_hull_meV_per_atom": 28, "magnetic_order": "ferromagnetic", "kind_of_order_is_decided_in_this_method": false}, "notes_on_the_results": {"notes": ["The fit is too poor for any of the figures below to be given as a value. Such a misfit comes from couplings of more than two spins, from orbitals that are filled differently in different orders, or from longer couplings than could be fitted.", "They are fitted to E = −Σ J e·e over pairs of unit vectors, so a positive J favours parallel spins. There are 2 couplings, out to 9.6 Å, which take in those of longer bonds. Of the couplings, 1 is too small to tell from none, and taken as none. The fit misses the energies by 0.01 meV per spin, where those energies span 0.16 meV per spin. The spins are Pu 4.0 μB, by the orders' net moments. Spin–orbit coupling is left out, and the functional describes the f moments of Pu badly, so what follows may be far from the truth.", "The chief couplings in meV, each with the first atom's number of such neighbours: Pu–Pu −0.04 (6 at 7.62 Å).", "All of one atom's couplings add up to: Pu −0.22 meV.", "Cooled in UppASD, the model ends in a spiral or canted state, 0.17 meV per spin below this order. In that state the Pu–Pu pairs at 7.62 Å that are parallel in this order have a mean cosine of −0.50.", "In a classical Monte Carlo (UppASD) the cooled state orders at 0.14 K, against 0.44 K in mean field. That state isn't the collinear order that was calculated. In one direction its order has next to no stiffness, since its layers or chains are hardly coupled or since couplings cancel, and a lone layer or chain of such spins never quite orders. So the Monte Carlo's figure is only an estimate: the temperature at which the order spreads across the finite sample that was simulated, or across one of its layers. Whether and where the real crystal orders would depend on its anisotropy and on quantum fluctuations, which are left out. The Curie–Weiss temperature is −0.87 K for these classical spins.", "The remaining notes are on the crystal's structure and ground state.", "The ground state's moments on plutonium are the spins alone, without the orbital moments that spin–orbit coupling brings. The real moments on plutonium, and their order, may be quite different, or they may vanish.", "The magnetic order is undecided, since the lowest states are too close to rank with confidence. The spins lie 7.6 Å or more apart and hardly couple, so they would be paramagnetic at all but the lowest temperatures."]}, "run_times": {"this_property": ["r²SCAN+U single point, 6 runs (30 atoms, spin-polarised): from 34 s (36 k-points) to 71 s (18 k-points) on 16 vCPUs (Intel Xeon), summing to 5.9 min.", "UppASD, classical Heisenberg Monte Carlo temperature scan with the model's ground state (1 spin and 3 couplings per cell, supercells of some thousands of spins): 35 s on 16 vCPUs (AMD EPYC).", "Together these used 1.7 vCPU-hours."]}}